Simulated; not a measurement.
{"formula": "Ce6Si4S17", "space_group": "P-1", "property": "a calculation that gave no result", "of": "the band gap in LAK, TASK, mTASK or HLE17, semilocal stand-ins for a hybrid", "method": {"name": "a meta-GGA made for gaps, starting from the crystal as relaxed in r²SCAN", "program": "VASP 6.6.1", "settings": {"functional": "LAK"}, "in_general": "Each meta-GGA is self-consistent on the ground state's structure and magnetic order, without spin–orbit coupling. Against measured gaps, our mean signed errors for s–p semiconductors and for insulators over 4.5 eV were: TASK +0.1 and −0.5 eV, mTASK +0.4 and +0.5, LAK −0.2 and −2.4, HLE17 −0.3 and −1.7, and r²SCAN −0.6 and −2.5. All were low for oxides with empty d shells, and TASK averaged −0.7 in oxides and fluorides. VASP gives the levels, and our own scripts find the band edges. Any check in GPAW calls Libxc through a wrapper of our own for LAK and HLE17, and makes some of its PAW files afresh."}, "notes": ["Its times may leave out other runs that it had begun."], "structure": {"cell": {"a": 9.004, "b": 10.058, "c": 14.372, "alpha": 82.14, "beta": 86.82, "gamma": 89.3}, "sites": [["Ce", "2i", 0.0209, 0.2692, 0.4591], ["Ce", "2i", 0.0826, 0.5804, 0.1668], ["Ce", "2i", 0.1057, 0.8827, 0.8176], ["Ce", "2i", 0.3311, 0.9124, 0.342], ["Ce", "2i", 0.3686, 0.5671, 0.6759], ["Ce", "2i", 0.4472, 0.2376, 0.0009], ["Si", "2i", 0.231, 0.9384, 0.0985], ["Si", "2i", 0.2488, -0.0021, 0.5842], ["Si", "2i", 0.2513, 0.5589, 0.9241], ["Si", "2i", 0.2741, 0.5586, 0.3938], ["S", "2i", 0.0101, 0.8737, 0.1141], ["S", "2i", 0.0152, 0.9934, 0.6232], ["S", "2i", 0.0424, 0.6474, 0.9524], ["S", "2i", 0.0696, 0.6445, 0.7219], ["S", "2i", 0.1063, 0.7003, 0.3456], ["S", "2i", 0.1861, 0.4819, 0.5314], ["S", "2i", 0.2482, 0.1133, 0.1667], ["S", "2i", 0.2568, 0.3858, 0.8521], ["S", "2i", 0.2945, 0.8072, 0.5408], ["S", "2i", 0.2983, 0.4112, 0.3039], ["S", "2i", 0.3084, 0.1316, 0.4632], ["S", "2i", 0.3212, 0.9814, 0.9572], ["S", "2i", 0.3395, 0.4999, 0.0569], ["S", "2i", 0.3557, 0.0256, 0.7061], ["S", "2i", 0.3666, 0.7839, 0.1657], ["S", "2i", 0.3833, 0.7097, 0.8402], ["S", "2i", 0.4809, 0.6539, 0.3943]], "relaxed_in": "r²SCAN", "starting_structure": "a measured one from the Crystallography Open Database"}, "notes_on_the_results": {"notes": ["It was stopped before it finished."]}, "run_times": {"this_calculation": ["VASP, LAK ground state and band-edge search, including its r²SCAN start, unfinished (54 atoms, 18 k-points, spin-polarised): 8.0 h on 60 vCPUs (AMD EPYC)."]}}